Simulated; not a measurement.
{"property": "how strain changes a hop's barrier", "host": "zinc-blende InP", "formula": "InP", "defect": "Y on a site of In paired with a vacancy of In", "symbol": "Y_In–v_In", "method": "Plane-wave PAW DFT, in a supercell of 256 sites with one k-point away from Γ, Gaussian smearing of 0.01 eV and no symmetry, at 0 K and without vibrations, dispersion or spin–orbit coupling. The starts are the lowest form and the highest saddle of the lowest path for long-range travel that a search with elastic bands had found in r²SCAN, without strain and with an older build. That path keeps the vacancy within 5.8 Å of the guest. r²SCAN relaxed the atoms to 0.005 eV/Å without strain, and to 0.01 at each strain of the series. The saddle, to twice those forces, came from a minimum-mode search that tested its curvature and order once but not its ends, and was mostly followed by relaxations across that mode and our own Newton steps along it. HSE06 and PBEsol each moved the atoms again, without strain. Each method has its own lattice and elastic constants, and its cutoff's middle is 450 eV in r²SCAN, 390 eV in HSE06 and 390 eV in PBEsol. Each relaxed cell was searched for lower electronic states. A strained one starts from the unstrained structure and magnetic order, so another form may come lower under strain. Dipoles come from the stress less the perfect supercell's, averaged over the defect's own symmetry. Charged formation energies have Kumagai and Oba's correction, with r²SCAN's static permittivity and its slope in the strain. Their dipoles take the band edge's own slope, in place of the program's estimated offset. A barrier is a plain difference of energies.", "known_error": "This kind missed its check against measurements. The main methods missed five measured migration volumes, all small, by 93% of their mean size on average. Only one was in a host with a gap, germanium, where r²SCAN has the right sign but over twice the size. No saddle's anisotropy was checked. A migration volume can depend on the supercell's size, mostly in oxides and Ge. In r²SCAN a larger supercell changed 13 of 77 migration volumes by over 10% and 0.5 Å³, with a median of 19% among those. Ten of them were among the 32 in oxides, and two among the five in Ge.", "definitions": "Strain and stress are positive in tension. The conventional cell's a lies along x and its b in the plane of x and y, and tensors are listed as xx, yy, zz, yz, xz and xy. The elastic dipole is minus the formation energy's slope in the strain, with the atoms' chemical potentials fixed. The relaxation volume is that energy's slope in the pressure, where 1 Å³ is 6.24 meV/GPa. It's the crystal's change of volume at a fixed number of sites. An atom's listed neighbours are only its nearest, and may leave out bonds that are over about a tenth longer. So these volumes and the series leave out the new site that a vacancy's atom may take elsewhere, which its formation volume and enthalpy would include. A charged defect's values depend on where its electrons go, and have the Fermi level tied to the valence band's top unless they name the conduction band. Where a strain splits either edge, dipoles and slopes take its mean. The barrier is the saddle's energy over the lowest form's, which needn't lie beside it, and leaves out the defect's formation. The migration dipole is the saddle's less the mean over the lowest form's orientations, and a positive migration volume means that pressure raises the barrier. Under biaxial strain the crystal is a film on the named plane with a free face, and under uniaxial stress a bar along the named direction with free sides, both by linear elasticity. Slopes are for the printed orientation under each equivalent plane or direction. The series takes at each sign the one that lowers the energy most, as if the defect could turn, and does so for the form and the saddle separately, so it gives the easiest copy of this hop, which needn't be enough for long-range travel. The barrier's slopes hold only while a strain splits the lowest form's orientations by less than kT.", "notes": ["Another saddle on the path lay within 0.15 eV of this one, and could become the highest under strain.", "Another form lay within 0.15 eV of the lowest, and could fall below it under strain.", "This charge needn't be the stable one at a given Fermi level.", "In r²SCAN the correction for the charge's images gives +3 Å³ of the relaxation volume of the lowest form, which is less sure for that."], "host_crystal": {"space_group": "F-43m", "a_b_c_Å": {"r²SCAN": [5.907, 5.907, 5.907], "HSE06": [5.902, 5.902, 5.902], "PBEsol": [5.878, 5.878, 5.878]}, "volume_per_atom_Å3": {"r²SCAN": 25.76, "HSE06": 25.7, "PBEsol": 25.39}, "bulk_modulus_GPa": {"r²SCAN": 68, "HSE06": 69, "PBEsol": 67}, "elastic_constants_in_r²SCAN_GPa": {"C11": 98, "C12": 53, "C44": 46}, "band_gap_eV": {"r²SCAN": 1.03, "HSE06": 1.36, "PBEsol": 0.57}, "gap_under_pressure_meV_per_GPa": {"r²SCAN": 85.5, "HSE06": 88.5, "PBEsol": 80.2}}, "lowest_form": {"charge": -3, "net_spin_μB": 0, "structure_in_r²SCAN": {"point_group_within_0.04_Å": "m", "in_words": "One Y has 4 P at 2.65 to 2.74 Å, and lies 0.21 Å from a site of In, which in the perfect crystal has 4 neighbours at a mean 2.56 Å. A site of In, which in the perfect crystal has 4 neighbours at a mean 2.56 Å, is empty, with 4 P at 2.24 to 2.27 Å from its middle. The host's other largest moves are P by 0.37 Å and P by 0.31 Å.", "nearest_atoms_Å": ["Y -1.41 -1.41 -0.02", "P 0.19 0.19 -1.41", "P 2.71 2.70 -1.26", "P 0.09 2.70 1.34", "P 2.70 0.09 1.34", "P -3.06 0.02 1.58", "P 0.02 -3.06 1.58", "P -3.04 -3.04 -1.49"]}, "Bader_charges_and_volumes_in_r²SCAN": "Y +1.85 e and 17.9 Å³; the perfect host's In +0.98 e and 21.6 Å³; the perfect host's P -0.98 e and 30.0 Å³", "elastic_dipole_eV": {"r²SCAN": [-4.6, -4.6, -3.5, 0.1, 0.1, -0.9], "HSE06": [-4.2, -4.2, -3.0, 0.1, 0.1, -1.0], "PBEsol": [-8.1, -8.1, -7.2, 0.2, 0.2, -0.7]}, "relaxation_volume_Å3": {"r²SCAN": -9.9, "HSE06": -8.8, "PBEsol": -18.7}, "relaxation_volume_with_the_Fermi_level_at_the_conduction_band_Å3": {"r²SCAN": -50.9, "HSE06": -51.3, "PBEsol": -57.3}}, "saddle": {"charge": -3, "net_spin_μB": 0, "structure_in_r²SCAN": {"point_group_within_0.04_Å": "1", "in_words": "One Y has 4 P at 2.66 to 2.72 Å and 1 In at 3.43 Å, and lies 0.25 Å from a site of In, which in the perfect crystal has 4 neighbours at a mean 2.56 Å. One In lies between the sites, with 1 P at 2.44 Å, 2 P at 2.71 to 2.75 Å and 1 Y at 3.43 Å. A site of In, which in the perfect crystal has 4 neighbours at a mean 2.56 Å, is empty, with 3 P at 2.23 to 2.38 Å and 1 P at 3.35 Å from its middle. A site of In, which in the perfect crystal has 4 neighbours at a mean 2.56 Å, is empty, with 2 P at 2.27 to 2.31 Å and 2 P at 2.51 to 2.54 Å from its middle. The host's other largest moves are P by 0.79 Å, In by 0.33 Å and P by 0.33 Å.", "nearest_atoms_Å": ["Y -2.22 -1.29 -1.02", "In 0.36 0.61 0.19", "P 2.25 -2.40 3.17", "P 2.22 3.15 -2.38", "P -0.36 -2.43 0.51", "P 2.78 0.84 -0.08", "P -0.49 0.35 3.10", "P -0.55 0.28 -2.38", "P -0.60 3.12 0.50", "P -3.68 -2.79 -2.70", "P -3.57 0.47 0.55", "In -2.18 1.97 2.14"]}, "Bader_charges_and_volumes_in_r²SCAN": "Y +1.81 e and 17.5 Å³; In +0.97 e and 21.5 Å³", "elastic_dipole_eV": {"r²SCAN": [-1.0, -6.3, -7.1, 3.5, -0.2, -0.6], "HSE06": [-0.6, -6.3, -7.1, 3.5, -0.2, -0.6], "PBEsol": [-4.5, -9.2, -9.9, 3.6, 0.1, -0.7]}, "relaxation_volume_Å3": {"r²SCAN": -11.2, "HSE06": -10.8, "PBEsol": -18.9}, "relaxation_volume_with_the_Fermi_level_at_the_conduction_band_Å3": {"r²SCAN": -52.3, "HSE06": -53.4, "PBEsol": -57.4}}, "hop": {"largest_moves_between_its_ends": "In by (0.0, 2.8, -2.8) Å", "barrier_eV": {"r²SCAN": 1.75, "HSE06": 1.81, "PBEsol": 1.57}, "migration_dipole_eV": {"r²SCAN": [3.2, -2.1, -2.9, 3.5, -0.2, -0.6], "HSE06": [3.2, -2.5, -3.3, 3.5, -0.2, -0.6], "PBEsol": [3.3, -1.4, -2.1, 3.6, 0.1, -0.7]}, "migration_volume_Å3": {"r²SCAN": -1.3, "HSE06": -2.0, "PBEsol": -0.1}, "slopes_of_the_barrier": {"meV_per_%_of_biaxial_strain": {"(0 0 1)": {"r²SCAN": -43, "HSE06": -42, "PBEsol": -42}, "(0 1 0)": {"r²SCAN": -26, "HSE06": -26, "PBEsol": -28}, "(1 0 0)": {"r²SCAN": 85, "HSE06": 92, "PBEsol": 71}}, "meV_per_%_of_strain_under_uniaxial_stress": {"[1 1 0], [1 0 -1]": {"r²SCAN": -15, "HSE06": -15, "PBEsol": -13}, "[1 -1 0]": {"r²SCAN": -27, "HSE06": -27, "PBEsol": -28}, "[0 1 1]": {"r²SCAN": 7, "HSE06": 10, "PBEsol": -1}, "[0 1 -1]": {"r²SCAN": 77, "HSE06": 81, "PBEsol": 71}, "[1 0 1]": {"r²SCAN": -12, "HSE06": -11, "PBEsol": -14}}}, "classical_rates_with_an_assumed_prefactor_of_1e13_per_s": {"at_400_°C": {"log10_of_hops_per_s": {"r²SCAN": -0.1, "HSE06": -0.6, "PBEsol": 1.2}, "factor_at_1_GPa_of_pressure": {"r²SCAN": 1.2, "HSE06": 1.2, "PBEsol": 1.0}, "range_of_the_methods_in_decades": 1.8}}}, "agreement_of_the_methods": "Each of the defect's volumes and slopes has 3 methods. Of the 13 that aren't close to zero, they differ on the sign of 1 (the uniaxial slope for the barrier on [0 1 1]), and their range is a median 12% of the largest size.", "series_in_r²SCAN": {"hydrostatic_pressure": {"volume_change_%": [-1.5, 0.0, 1.5], "pressure_GPa": [1.06, 0.0, -0.99], "lowest_form": {"mean_distance_from_Y_to_its_4_nearest_P_Å": [2.692, 2.701, 2.71], "mean_distance_from_an_empty_site_of_In_to_its_neighbours_Å": [2.207, 2.255, 2.304]}, "saddle": {"mean_distance_from_Y_to_its_4_nearest_P_Å": [2.674, 2.681, 2.689], "mean_distance_from_an_empty_site_of_In_to_its_neighbours_less_any_that_has_left_its_site_Å": [2.459, 2.486, 2.514]}, "barrier_eV": [1.742, 1.751, 1.76]}, "biaxial_strain_on_(0 0 1)_unless_another_is_named": {"strain_%": [-2.0, -1.0, 0.0, 1.0, 2.0], "stress_GPa": [-1.98, -0.96, 0.0, 0.9, 1.75], "volume_change_per_unit_strain": 0.91, "lowest_form": {"plane": ["(0 0 1)", "(0 0 1)", null, "(0 1 0)", "(0 1 0)"], "mean_distance_from_Y_to_its_4_nearest_P_Å": [2.691, 2.696, 2.701, 2.707, 2.714], "mean_distance_from_an_empty_site_of_In_to_its_neighbours_Å": [2.21, 2.232, 2.255, 2.288, 2.322]}, "saddle": {"plane": ["(1 0 0)", "(1 0 0)", null, "(0 0 1)", "(0 0 1)"], "mean_distance_from_Y_to_its_4_nearest_P_Å": [2.675, 2.678, 2.681, 2.687, 2.692], "mean_distance_from_an_empty_site_of_In_to_its_neighbours_less_any_that_has_left_its_site_Å": [2.453, 2.469, 2.486, 2.503, 2.518]}, "barrier_eV": [1.615, 1.682, 1.751, 1.702, 1.639]}, "uniaxial_stress_along_[1 1 0]_unless_another_is_named": {"strain_%": [-1.0, 0.0, 1.0], "stress_GPa": [-0.94, 0.0, 0.91], "volume_change_per_unit_strain": 0.45, "lowest_form": {"direction": ["[1 1 0]", null, "[0 1 1]"], "mean_distance_from_Y_to_its_4_nearest_P_Å": [2.699, 2.701, 2.704], "mean_distance_from_an_empty_site_of_In_to_its_neighbours_Å": [2.246, 2.255, 2.27]}, "saddle": {"direction": ["[0 1 -1]", null, "[1 -1 0]"], "mean_distance_from_Y_to_its_4_nearest_P_Å": [2.681, 2.681, 2.684], "mean_distance_from_an_empty_site_of_In_to_its_neighbours_less_any_that_has_left_its_site_Å": [2.476, 2.486, 2.498]}, "barrier_eV": [1.69, 1.751, 1.723]}}, "run_times": ["r²SCAN relaxation and search for lower states of the perfect supercell, in the DFT code (256 atoms): 167 s on 32 vCPUs (AMD EPYC).", "r²SCAN relaxation and search for lower states, in the DFT code (255 atoms): 467 s on 32 vCPUs (AMD EPYC 9755).", "r²SCAN relaxations and searches for lower states under strain of the perfect supercell, in the DFT code, 8 runs (256 atoms): 262 to 556 s each on 32 vCPUs (AMD EPYC).", "r²SCAN relaxations and searches for lower states under strain, in the DFT code (255 atoms): 3,606 s on 32 vCPUs (AMD EPYC 9755).", "r²SCAN saddle search and search for lower states, in the DFT code (255 atoms): 1,374 s on 32 vCPUs (AMD EPYC 9755).", "r²SCAN saddle searches and searches for lower states under strain, in the DFT code (255 atoms): 2,474 s on 32 vCPUs (AMD EPYC).", "HSE06 relaxation and search for lower states of the perfect supercell, in the DFT code (256 atoms): 72 s on one H200.", "HSE06 relaxation and search for lower states, in the DFT code (255 atoms): 71 s on one H100.", "HSE06 saddle search and search for lower states, in the DFT code (255 atoms): 85 s on one H100.", "PBEsol relaxation and search for lower states of the perfect supercell, in the DFT code (256 atoms): 129 s on 32 vCPUs (AMD EPYC).", "PBEsol relaxation and search for lower states, in the DFT code (255 atoms): 277 s on 32 vCPUs (AMD EPYC 9755).", "PBEsol saddle search and search for lower states, in the DFT code (255 atoms): 311 s on 32 vCPUs (AMD EPYC 9755)."]}